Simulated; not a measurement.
{"formula": "K3LiSi4", "space_group": "Pnma", "property": "dielectric response", "method": {"name": "r²SCAN perturbation theory, at 0 K", "program": "dft", "known_error": "In our tests against measurements, in r²SCAN, electronic permittivities of main-group and closed-shell compounds were typically 4% too high (65 crystals), and static ones under 20 were 4% off (85, mostly measured at room temperature)."}, "notes": ["The indices and the reflectance, at normal incidence, hold well below the gap and above the vibrations, and the polarisability is by Clausius and Mossotti's relation. A single permittivity is a mean over directions, and the single index and the reflectance follow from the mean electronic permittivity. The principal indices are listed lowest first, and the birefringence is their spread.", "Tensors have x along a and y in the plane of a and b, and a Born tensor is that of the atom at its site's listed position, with a row for each direction of the field. An element's sites are numbered in the structure's order.", "The listed frequencies are harmonic, at Γ and transverse, with each degenerate set given once. Stability away from Γ wasn't calculated.", "The remaining notes are on the crystal's structure and ground state.", "The gap in r²SCAN is typically 20 to 30% too narrow, by our tests."], "structure": {"cell": {"a": 7.636, "b": 9.715, "c": 12.281}, "sites": [["K", "4c", 0.1529, 0.25, 0.4006], ["K", "8d", 0.1559, 0.054, 0.6933], ["Li", "4a", 0, 0, 0], ["Si", "4c", 0.0124, 0.25, 0.916], ["Si", "4c", 0.1387, 0.25, 0.0982], ["Si", "8d", 0.2162, 0.6285, 0.4507]], "relaxed_in": "r²SCAN", "starting_structure": "a calculated one from the Materials Project"}, "values": {"static_permittivity": 11.3, "electronic_permittivity": 5.74, "ionic_permittivity": 5.56, "refractive_index": 2.39, "principal_refractive_indices": [2.302, 2.372, 2.506], "birefringence": 0.205, "reflectance_below_the_gap": 0.169, "electronic_polarisability_Å3_per_formula_unit": 33.3, "static_permittivity_tensor": [[10.2, 0, 0], [0, 14.8, 0], [0, 0, 8.85]], "electronic_permittivity_tensor": [[5.63, 0, 0], [0, 6.28, 0], [0, 0, 5.3]], "born_charges_e": [{"site": "K1", "mean": 1.27, "tensor": [[1.52, 0, -0.05], [0, 1.27, 0], [0.01, 0, 1.03]]}, {"site": "K2", "mean": 1.18, "tensor": [[1.12, 0.07, -0.16], [-0.02, 1.02, 0.22], [-0.21, 0.15, 1.39]]}, {"site": "Li", "mean": 0.67, "tensor": [[0.44, 0.78, -0.09], [0.84, 1.52, -0.22], [-0.07, -0.17, 0.04]]}, {"site": "Si1", "mean": -1.21, "tensor": [[-1.5, 0, -0.34], [0, -1.18, 0], [-0.29, 0, -0.95]]}, {"site": "Si2", "mean": -1.13, "tensor": [[-0.97, 0, 0.08], [0, -0.95, 0], [0.08, 0, -1.48]]}, {"site": "Si3", "mean": -0.97, "tensor": [[-0.86, -0.4, -0.11], [-0.32, -1.35, -0.22], [-0.15, -0.25, -0.71]]}], "infrared_active_frequencies_cm-1": [50, 58, 71, 81, 86, 89, 92, 93, 94, 103, 106, 108, 116, 121, 127, 127, 129, 136, 137, 151, 168, 178, 180, 254, 256, 260, 318, 330, 331, 353, 363, 363, 372, 374, 464, 471, 472, 497, 497], "permittivity_that_each_adds": [0.12, 1.7, 0.48, 0.13, 0.01, 0.07, 0.06, 0.5, 0.17, 0.09, 0.06, 0.0, 0.25, 0.01, 0.4, 0.05, 0.01, 0.16, 0.21, 0.61, 0.12, 0.01, 0.04, 0.0, 0.0, 0.04, 0.0, 0.0, 0.0, 0.05, 0.01, 0.0, 0.0, 0.03, 0.13, 0.0, 0.02, 0.0, 0.01], "other_optical_frequencies_cm-1": [28, 55, 57, 61, 63, 65, 68, 78, 80, 82, 83, 84, 87, 88, 92, 98, 100, 100, 101, 103, 103, 110, 113, 116, 124, 125, 129, 134, 136, 138, 138, 140, 143, 150, 155, 158, 160, 171, 259, 297, 297, 308, 308, 320, 354, 361, 361, 368, 368, 385, 385, 464, 489, 490], "highest_polar_longitudinal_frequency_cm-1": 498}, "ground_state": {"method": "r²SCAN", "program": "dft", "energy_above_hull_meV_per_atom": 4, "magnetic_order": "none"}, "notes_on_the_results": {"notes": ["Of the 5.56 that the ions add to the mean permittivity, 1.70 comes from the vibration at 58 cm⁻¹ (kinetic energy 79% K and 20% Si), 0.61 from that at 151 cm⁻¹ (59% K and 38% Si) and 0.50 from that at 93 cm⁻¹ (68% K and 29% Si). The lowest vibration that adds 0.1 or more is at 50 cm⁻¹ (49% Si and 48% K), and adds 0.12. The polar vibrations' mean frequency, weighted by what each adds and taken over inverse squares, is 80 cm⁻¹.", "The lowest optical vibration's kinetic energy is 53% K and 43% Si, and the highest one's 72% Si and 28% Li.", "The structure's symmetry forbids piezoelectricity."]}, "run_times": {"this_property": ["r²SCAN DFPT Γ-point phonons, permittivity and Born charges with their ground state (32 atoms, 24 k-points, further k-points of its own for the field's response): 3.2 min on 16 vCPUs (Intel Xeon).", "r²SCAN DFPT Γ-point phonons with their ground state (32 atoms, 72 k-points): 5.8 min on 16 vCPUs (Intel Xeon).", "Together these used 2.4 vCPU-hours."]}}